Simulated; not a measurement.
{"formula": "RaCaSi", "space_group": "P4/nmm", "property": "relaxed structure and formation energy", "method": {"name": "r²SCAN", "program": "dft", "known_error": "On alloys and other crystals with few anions or none in our tests, it missed measured formation enthalpies by 0.05 eV per atom and volumes by 1.5% on average."}, "notes": ["A learned potential took the relaxation's first steps, and DFT finished it. No distortion of lower symmetry was looked for, except any that an order of spins or orbitals brings, so the crystal may be unstable against one.", "The values with spin–orbit coupling rest on a further run, with no atom moved. All the others leave it out.", "The hull is built from a list of measured and predicted phases of these elements, in the same method. Most of those were relaxed by a learned potential and then loosely by DFT, which in a few left the potential's cell as it was.", "The formation energy is relative to bcc Ra, fcc Ca and diamond Si.", "Nearly all the compounds of Ra from which the hull is built are copies of like elements' compounds, so a missing competing phase is likelier than usual.", "Radium has no stable isotope, so this crystal is radioactive."], "caution": "Some of these results are doubtful; see the notes after them.", "values": {"formation_energy_eV_per_atom": -0.461, "energy_above_hull_meV_per_atom": 0, "cohesive_energy_eV_per_atom": 3.2, "band_gap_eV": 0.25, "gap_is_direct": true, "least_direct_gap_eV": 0.25, "density_g_per_cm3": 4.6, "volume_Å3_per_atom": 35.37, "magnetic_order": "none", "formation_energy_with_spin_orbit_eV_per_atom": -0.465, "band_gap_with_spin_orbit_eV": 0.21, "least_direct_gap_with_spin_orbit_eV": 0.21, "dimensions_of_bonding": 3, "is_polar": false, "nearest_neighbours_Å": {"Ca–Si": 3.08, "Ra–Si": 3.46}, "neighbours": {"Ra": "5 Si (1 at 3.46 and 4 at 3.82 Å), 4 Ca at 3.89 Å and 4 Ra at 4.26 Å", "Ca": "4 Si at 3.08 Å, 4 Ca at 3.62 Å and 4 Ra at 3.89 Å", "Si": "4 Ca at 3.08 Å and 5 Ra (1 at 3.46 and 4 at 3.82 Å)"}, "lowest_mixture_of_other_formulas": [{"formula": "Ca5Si3", "space_group": "I4/mcm", "share_of_atoms": 0.533, "formation_energy_eV_per_atom": -0.564, "structure_is_from": "the Materials Project"}, {"formula": "Ra2Si", "space_group": "Pnma", "share_of_atoms": 0.4, "formation_energy_eV_per_atom": -0.281, "structure_is_by_analogy": true}, {"formula": "Ra", "share_of_atoms": 0.067}], "energy_above_that_mixture_meV_per_atom": -48}, "structure": {"origin_choice": 2, "cell": {"a": 5.118, "c": 8.102}, "sites": [["Ra", "2c", 0.25, 0.25, 0.3612], ["Ca", "2a", 0.75, 0.25, 0], ["Si", "2c", 0.25, 0.25, 0.7884]], "relaxed_in": "r²SCAN", "before_relaxation": {"source": "a guess, made by putting other elements into another crystal's structure, with its cell estimated from like compounds, by learned potentials and a fit to DFT's volumes", "space_group": "P4/nmm", "origin_choice": 2, "cell": {"a": 5.123, "c": 8.101}, "sites": [["Ra", "2c", 0.25, 0.25, 0.3532], ["Ca", "2a", 0.75, 0.25, 0], ["Si", "2c", 0.25, 0.25, 0.79]]}}, "notes_on_the_results": {"notes": ["With a gap as narrow as this crystal's, r²SCAN can put the wrong valley lowest, as it does in Ge.", "Another structure of this formula, one built by analogy with a form of BaCaSi, in space group Pnma, lies 22 meV per atom above the crystal.", "The relaxed crystal is itself among the listed phases, one built by analogy with a form of BaMgSi.", "No moments survive from a start with parallel spins.", "The band gap is direct, at Γ.", "Spin–orbit coupling changes the gap by at most a third, and on average narrows the direct gaps by under a third of the least one, so the bands are taken not to be inverted by it.", "In r²SCAN, a gap as narrow as this crystal's is often half the real one, or less."]}, "run_times": {"relaxation_and_ground_state": ["The learned potential PET-MAD, first guess at the structure, which DFT may not use (6 atoms): 7 s on 4 vCPUs (Intel Xeon).", "r²SCAN single point, 4 runs (6 atoms, 75 k-points): from 4 s (light settings) to 20 s (spin-polarised) on 4 vCPUs (Intel Xeon), summing to 40 s.", "r²SCAN relaxation, 2 runs (6 atoms): 21 s (192 k-points, 3 steps) and 48 s (96 k-points, 9 steps) on 4 vCPUs (Intel Xeon).", "r²SCAN single point with band energies, 2 runs (6 atoms, 100 k-points): 7 s (bands at 3 k-points) and 13 s (bands at 65 k-points) on 4 vCPUs (Intel Xeon).", "r²SCAN+SOC single point with band energies (6 atoms, 75 k-points, bands at 8 k-points): 38 s on 4 vCPUs (Intel Xeon).", "r²SCAN+SOC single point with band energies (6 atoms, 75 k-points, with a search for the band edges over many further k-points): 44 s on 16 vCPUs (Intel Xeon).", "Together these used 23 vCPU-minutes."]}}